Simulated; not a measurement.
{"formula": "MnSc3Hf3N8", "space_group": "R-3m", "property": "orbital make-up of the electronic states", "method": {"name": "r²SCAN, with Löwdin's projections of the states", "program": "our DFT code", "known_error": "In our tests on 61 crystals, our DFT code and VASP agreed within 0.05 eV on a centre and 1 point on a share nine times in ten, but another choice of orbitals often changes a share by 10 to 60% of itself, and typically moves a centre by 0.1 eV, or by 0.3 for an early metal's d and 0.7 for a metal's p."}, "notes": ["Our DFT code projects the states on free atoms' orbitals, made orthogonal by Löwdin's method, and our own script averages over energy, so counts and shares are approximate.", "A shell's centre is the mean energy of the middle 80% of its filled states, over all its element's atoms, and its marks are the means around their 10% and 90% points. Its count includes its share of the bonds, so a formally empty shell has one too.", "What a shell has below the lowest energy that is counted, as in the 2s bands of N, O and F, is left out, so its count can be short.", "Energies are from the Fermi level, and states are counted down to −12 eV. A shell may have gaps between its marks, so its centre is a mean and needn't be a level. Weight in a distant band can pull a mark far out, and the centre too.", "Densities of states are of both spins, and are converged to about 5%, except beside narrow peaks and in dips. Those at the Fermi level are averaged over about 0.1 eV, so beside a steep edge they take in its tail.", "The rest of the states lies in shells that aren't named, such as most elements' outer s, or in no orbital, as between the atoms. Most metals' empty p shells aren't projected on, so their neighbours' counts and shares take in part of that weight.", "The d shell of Sc is wide enough to take in part of the neighbours' states, so its weight in the filled states and at the Fermi level can be too high.", "These states are calculated without spin–orbit coupling, which would split Hf 5d.", "The remaining notes are on the crystal's structure and ground state.", "r²SCAN can give a metal moments that are too large, or that the real one lacks, and can choose the wrong order."], "caution": "The crystal's structure or ground state is in some doubt; see the notes after the results.", "values": {"filled_shells": {"Mn 3d": {"electrons_per_atom": 5.1, "centre_eV": -4.14, "lower_mark_eV": -5.9, "upper_mark_eV": -2.2}, "Sc 3d": {"electrons_per_atom": 1.4, "centre_eV": -3.86, "lower_mark_eV": -5.9, "upper_mark_eV": -1.3}, "Hf 5d": {"electrons_per_atom": 2.1, "centre_eV": -4.49, "lower_mark_eV": -6.2, "upper_mark_eV": -1.9}, "N 2p": {"electrons_per_atom": 4.2, "centre_eV": -4.06, "lower_mark_eV": -5.9, "upper_mark_eV": -2.1}}, "states_at_the_fermi_level_per_eV_per_atom": 0.11, "mean_states_per_eV_per_atom_in_ranges_from_the_fermi_level": {"−1.5 to 0 eV": 0.057, "−0.3 to 0 eV": 0.11, "0 to 0.3 eV": 0.12, "0 to 1.5 eV": 0.33}, "shares_at_the_fermi_level_percent": {"Sc 3d": 38, "Hf 5d": 38, "N 2p": 17, "Mn 3d": 5, "the rest": 2}, "states_at_the_fermi_level_per_eV_per_atom_of_its_element": {"Mn 3d": 0.088, "Sc 3d": 0.22, "Hf 5d": 0.21, "N 2p": 0.035}}, "structure": {"cell": {"a": 6.271, "c": 15.449}, "sites": [["Mn", "3a", 0, 0, 0], ["Sc", "9d", 0.5, 0, 0.5], ["Hf", "9e", 0.5, 0, 0], ["N", "6c", 0, 0, 0.2513], ["N", "18h", 0.1565, 0.8435, 0.0758]], "relaxed_in": "r²SCAN", "starting_structure": "a calculated one from the Alexandria database"}, "ground_state": {"method": "r²SCAN", "program": "our DFT code", "energy_above_hull_meV_per_atom": 49, "magnetic_order": "antiferromagnetic", "kind_of_order_is_decided_in_this_method": false}, "notes_on_the_results": {"notes": ["Within 1.5 eV of the Fermi level the density of states, per eV and atom and averaged over about 0.1 eV, is highest (0.61) at +1.35 eV. Unaveraged, it is under 0.002, as in a gap or a very light band, from about −1.23 to −0.93 eV.", "The remaining notes are on the crystal's structure and ground state.", "The magnetic order is undecided, since the lowest states are too close to rank with confidence."]}, "run_times": {"this_property": ["Our DFT code, r²SCAN single point with density of states (30 atoms, 196 k-points, 1,183-point k-mesh for the density of states, spin-polarised): 2.2 min on 16 vCPUs (AMD EPYC)."]}}